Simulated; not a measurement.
{"formula": "YPO4", "space_group": "I4_1/amd", "property": "point defect", "of": {"defect": "Ca on Y's site"}, "method": {"name": "HSE06 supercell at one k-point, with the atoms held where r²SCAN left them after a search in PBEsol, and corrected for its size", "program": "VASP 6.6.1, with our DFT code for the band gap and the permittivities, and pydefect 0.10.1 for the correction", "known_error": "Only two deep acceptors' levels were checked, which were 0.06 and 0.13 eV deeper than measured; it binds localised holes less deeply than our study in r²SCAN, by up to 2 eV in the widest gaps."}, "notes": ["Charges from +1 to −1 were calculated, in a supercell of 72 atoms whose images lie 9.8 Å apart. There, at one mean-value k-point, away from Γ, VASP relaxed eight defect structures with PBEsol, and then, with r²SCAN, the best at each charge that the defect held. A relaxation stops, often at its first step in the second functional, once it is predicted to gain under 4 meV more in the first or 8 meV in the second, and that gain is counted. One that runs out of steps may have up to 50 meV left. The size correction (after Kumagai and Oba) uses a static permittivity of 8.2 to 9.3 by axis.", "Only the nearest neighbours are listed, so longer bonds may be left out.", "The remaining notes are on the crystal's structure and ground state.", "The gap in r²SCAN is typically 20 to 30% too narrow, by our tests."], "caution": "Some of these results are doubtful; see the notes after them.", "values": {"host_band_gap_eV": 7.82, "stable_charges": [0, -1], "further_charges_may_be_stable": true, "transition_levels": [{"charges": "0/-1", "above_valence_band_eV": null, "below_conduction_band_eV": null}]}, "structure": {"origin_choice": 2, "cell": {"a": 6.904, "c": 6.026}, "sites": [["Y", "4a", 0, 0.75, 0.125], ["P", "4b", 0, 0.25, 0.375], ["O", "16h", 0, 0.0754, 0.2157]], "relaxed_in": "r²SCAN", "starting_structure": "a measured one from the Crystallography Open Database"}, "ground_state": {"method": "r²SCAN", "program": "our DFT code", "energy_above_hull_meV_per_atom": 0, "magnetic_order": "none"}, "notes_on_the_results": {"notes": ["VASP then ran HSE06 on two of the defect's structures and on the perfect cell, with the atoms held. Those are the states that were stable in r²SCAN or might become so, and the hybrid hasn't tested any other charge. The valence-band top is the perfect cell's highest level, moved by r²SCAN's step from its k-point to the true top, and the gap of 7.8 eV is HSE06's by our DFT code.", "As the Fermi level rises through the gap, the defect's charge goes from 0 to −1. (0/−1) isn't settled: at a charge of 0, the study in r²SCAN, with self-interaction taken out, traps its hole, and the hybrid binds it less than that study does, and by under 0.6 eV if at all, on a structure from that study. It isn't known whether the defect can turn positive.", "Counting from the valence-band top, the study from r²SCAN's energies, in the same gap, has (0/−1) at 1.20 eV. That study's energy at a charge of 0 isn't plain r²SCAN's, whose self-interaction tends to spread a carrier. The trapped hole's energy is taken from its orbital, as calculated in the same structure without that carrier.", "At a charge of −1, it has 8 O at 2.35 to 2.44 Å, where Y had 8 O at 2.31 to 2.38 Å.", "With self-interaction taken out, the study in r²SCAN traps a hole 1.20 eV from the valence-band top, at a charge of 0. Methods can differ by half an eV or more on such a carrier, even on one structure.", "These further numbers aren't settled. A state at a charge of 0 isn't counted, since a carrier is bound less than in r²SCAN with its self-interaction taken out. If it is counted, then by HSE06's own states, at 0 and −1, (0/−1) lies 0.43 eV above the valence-band top.", "No starting structure put a second hole into the first one's distortion, so a state with two may lie lower than any here, which would deepen its level or add one.", "HSE06 often makes so wide a gap too narrow, by a few tenths of an eV or, in the widest, by over 2 eV, so levels may lie further from one edge or both than is given, and one just inside the true gap may be missed.", "The remaining notes are on the crystal's structure and ground state.", "Learned potentials relaxed some other structures of this formula and put them higher, and DFT didn't calculate them, so one may still be lower."]}, "run_times": {"this_property": ["Our DFT code, r²SCAN single point (12 atoms, 4×4×4 k-mesh): 6 s on 4 vCPUs (AMD EPYC).", "Our DFT code, HSE06 single point with band energies (12 atoms, 32 k-points, bands at 3 k-points): 19 s on 16 vCPUs (AMD EPYC).", "Our DFT code, r²SCAN single point with band energies (12 atoms, 5×5×5 k-mesh, bands at 4 k-points): 7 s on 4 vCPUs (AMD EPYC).", "Our DFT code, r²SCAN DFPT Γ-point phonons, permittivity and Born charges with their ground state (12 atoms, 4×4×4 k-mesh, further k-points of its own for the field's response): 24 s on 16 vCPUs (Intel Xeon).", "pydefect, finite-size charge corrections, 15 runs: 2 to 5 s each on 4 vCPUs (AMD EPYC), summing to 43 s.", "Its runs, timed or not, include those on the perfect crystal, and the semilocal search for the defect's structures."]}}